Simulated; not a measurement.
{"formula": "CuSeO4", "space_group": "Pnma", "property": "electronic permittivity and Born charges", "method": {"name": "HSE06 perturbation theory, with the ions held, on the structure from r²SCAN, in its magnetic order", "program": "dft", "known_error": "In our tests of HSE06 on 15 magnetic insulators, beside four in which it gave no value or didn't finish, the electronic permittivity was typically 6% from the measured one, and no crystal's mean error was much over 10%, except in two compounds of Eu, whose values were 20 and 51% too high."}, "notes": ["The indices and the reflectance, at normal incidence, hold well below the gap and above the vibrations, and the polarisability is by Clausius and Mossotti's relation. A single permittivity is a mean over directions, and the single index and the reflectance follow from the mean electronic permittivity. The principal indices are listed lowest first, and the birefringence is their spread.", "Tensors have x along a and y in the plane of a and b, and a Born tensor is that of the atom at its site's listed position, with a row for each direction of the field. An element's sites are numbered in the structure's order.", "The structure's stability wasn't tested in HSE06.", "The remaining notes are on the crystal's structure and ground state.", "r²SCAN can choose the wrong magnetic order, or give one to a crystal that really has none."], "caution": "Some of these results are doubtful; see the notes after them.", "structure": {"cell": {"a": 8.811, "b": 6.752, "c": 5.002}, "sites": [["Cu", "4a", 0, 0, 0], ["Se", "4c", 0.1848, 0.25, 0.4473], ["O", "4c", 0.1267, 0.25, 0.7553], ["O", "4c", 0.3773, 0.25, 0.4209], ["O", "8d", 0.1323, 0.0444, 0.2959]], "relaxed_in": "r²SCAN", "starting_structure": "a calculated one from the Materials Project"}, "values": {"electronic_permittivity": 3.36, "refractive_index": 1.83, "principal_refractive_indices": [1.823, 1.827, 1.849], "birefringence": 0.025, "reflectance_below_the_gap": 0.086, "electronic_polarisability_Å3_per_formula_unit": 7.82, "electronic_permittivity_tensor": [[3.42, 0, 0], [0, 3.34, 0], [0, 0, 3.32]], "born_charges_e": [{"site": "Cu", "mean": 2.37, "tensor": [[2.38, -0.44, 0.19], [0.13, 2.32, 0.54], [0.1, -0.17, 2.4]]}, {"site": "Se", "mean": 3.8, "tensor": [[4.04, 0, 0.01], [0, 3.55, 0], [0.55, 0, 3.83]]}, {"site": "O1", "mean": -1.48, "tensor": [[-1.21, 0, 0.55], [0, -1.22, 0], [0.46, 0, -2.01]]}, {"site": "O2", "mean": -1.7, "tensor": [[-2.62, 0, -0.03], [0, -1.54, 0], [-0.35, 0, -0.94]]}, {"site": "O3", "mean": -1.5, "tensor": [[-1.3, -0.4, -0.49], [-0.39, -1.55, -0.66], [-0.5, -0.59, -1.64]]}]}, "ground_state": {"method": "r²SCAN", "program": "dft", "energy_above_hull_meV_per_atom": 0, "magnetic_order": "antiferromagnetic"}, "notes_on_the_results": {"notes": ["Where the gap without exact exchange is narrow or closed, as it is here, HSE06's electronic permittivity can be far off.", "The remaining notes are on the crystal's structure and ground state.", "Without a U, the gap in r²SCAN of a compound with moments on an open d shell can be several times too narrow."]}, "run_times": {"this_property": ["HSE06 single point (24 atoms, 36 k-points, spin-polarised): 68 s on 16 vCPUs (AMD EPYC).", "HSE06 DFPT permittivity and Born charges with their ground state (24 atoms, 36 k-points, further k-points of its own for the field's response, spin-polarised): 9.8 min on 32 vCPUs (AMD EPYC).", "Together these used 5.5 vCPU-hours."]}}